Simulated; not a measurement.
{"formula": "HgCd2SeS2", "space_group": "Cmc2_1", "property": "point defect", "of": {"defect": "Li on Hg's site"}, "method": {"name": "DD-RSH-CAM supercell at one k-point, with the atoms held where r²SCAN+rVV10 left them after a search in PBEsol, and corrected for its size", "program": "VASP 6.6.1, with our DFT code for the band gap and the permittivities, and pydefect 0.10.1 for the correction", "known_error": "Four deep acceptors' levels were 0.4 to 1.2 eV deeper than measured."}, "notes": ["Charges from +1 to −1 were calculated, in a supercell of 48 atoms whose images lie 10.0 Å apart. There, at one mean-value k-point, away from Γ, VASP relaxed ten defect structures with PBEsol, and then, with r²SCAN+rVV10, the best at each charge that the defect held. A relaxation stops, often at its first step in the second functional, once it is predicted to gain under 4 meV more in the first or 8 meV in the second, and that gain is counted. One that runs out of steps may have up to 50 meV left. The size correction (after Kumagai and Oba) uses a static permittivity of 11.2 to 13.3 by axis.", "This Li has no valence electron left to give once the defect's charge is −1, so at +1 the further holes are on the host's atoms. Only the nearest neighbours are listed, so longer bonds may be left out.", "The remaining notes are on the crystal's structure and ground state.", "Without spin–orbit coupling, a narrow gap in r²SCAN+rVV10 of a compound of Sb, Te, Hg or Tl can be too wide as well as too narrow."], "caution": "Some of these results are doubtful; see the notes after them.", "values": {"host_band_gap_eV": 1.81, "stable_charges": [1, -1], "further_charges_may_be_stable": true, "transition_levels": [{"charges": "+1/-1", "above_valence_band_eV": 0.25, "below_conduction_band_eV": 1.55}]}, "structure": {"cell": {"a": 12.623, "b": 7.278, "c": 6.87}, "sites": [["Hg", "4a", 0, 0.1774, 0], ["Cd", "8b", 0.1722, 0.3383, 0.4831], ["Se", "4a", 0, 0.1718, 0.6115], ["S", "8b", 0.1696, 0.3363, 0.114]], "relaxed_in": "r²SCAN+rVV10", "starting_structure": "a calculated one from the Alexandria database"}, "ground_state": {"method": "r²SCAN+rVV10", "program": "our DFT code", "energy_above_hull_meV_per_atom": 29, "magnetic_order": "none"}, "notes_on_the_results": {"notes": ["VASP then ran DD-RSH-CAM on three of the defect's structures and on the perfect cell, with the atoms held. Those are the states that were stable in r²SCAN or might become so, and the hybrid hasn't tested any other charge. The valence-band top is the perfect cell's highest level, moved by r²SCAN's step from its k-point to the true top, and the gap of 1.8 eV is DD-RSH-CAM's by our DFT code. These values leave out spin–orbit coupling, which narrows the ground state's gap by 0.03 eV. DD-RSH-CAM's share of exact exchange falls from 100% at short range to 15% at long range, which is the inverse of the crystal's electronic permittivity, and is half way between at 0.4 Å.", "As the Fermi level rises through the gap, the defect's charge goes from +1 to −1. (+1/−1) lies 0.25 eV above the valence-band top and 1.55 eV below the conduction-band bottom. It takes more than one electron at once, but there the charge 0 lies 0.06 eV higher, so near that a negative U isn't shown.", "Counting from the valence-band top, the study from r²SCAN+rVV10's energies, in HSE06's gap of 1.4 eV, has (0/−1) at 0.10 eV. That puts (0/−1) 1.29 eV below HSE06's conduction-band bottom. That study's energy at a charge of 0 isn't plain r²SCAN's, whose self-interaction tends to spread a carrier. The trapped hole's energy is taken from its orbital, as calculated in the same structure without that carrier.", "At a charge of −1, it has 2 S at 2.42 Å and 2 Se at 2.56 Å, where Hg had 2 S at 2.56 Å and 2 Se at 2.66 Å. At a charge of +1, it has 2 S at 2.37 Å and 2 Se at 2.41 Å, where Hg had 2 S at 2.56 Å and 2 Se at 2.66 Å, and lies 0.4 Å off the site, and 2 S atoms have moved 1.1 Å off their sites, and two S have formed a bond of 2.12 Å.", "No starting structure put a second hole into the first one's distortion, so a state with two may lie lower than any here, which would deepen its level or add one."]}, "run_times": {"this_property": ["Our DFT code, r²SCAN DFPT permittivity and Born charges with their ground state (12 atoms, 72 k-points, further k-points of its own for the field's response): 69 s on 16 vCPUs (AMD EPYC).", "Our DFT code, RPA@r²SCAN dielectric matrix at one q-point with its ground state (12 atoms, 4 k-points, 1,316 empty bands, 150 eV screening cutoff): 50 s on 16 vCPUs (AMD EPYC).", "Our DFT code, DD-RSH-CAM single point (12 atoms, 60 k-points): 3.6 min on 16 vCPUs (AMD EPYC).", "Our DFT code, r²SCAN single point, 2 runs (12 atoms): 14 s (36 k-points) and 27 s (120 k-points) on 4 vCPUs (AMD EPYC).", "Our DFT code, r²SCAN single point with band energies (12 atoms, 72 k-points, bands at 84 k-points): 18 s on 16 vCPUs (AMD EPYC).", "Our DFT code, r²SCAN single point with band energies (12 atoms, 72 k-points, bands at 4 k-points): 24 s on 4 vCPUs (AMD EPYC).", "Our DFT code, HSE06 single point (12 atoms, 60 k-points): 1.8 min on 16 vCPUs (AMD EPYC).", "Our DFT code, r²SCAN single point with band energies (12 atoms, 64 k-points, bands at 4 k-points): 17 s on 4 vCPUs (AMD EPYC).", "Our DFT code, r²SCAN DFPT Γ-point phonons, permittivity and Born charges with their ground state (12 atoms, 72 k-points, further k-points of its own for the field's response): 1.8 min on 16 vCPUs (AMD EPYC).", "pydefect, finite-size charge corrections, 14 runs: 2 to 3 s each on 4 vCPUs, summing to 31 s.", "Its runs, timed or not, include those on the perfect crystal, and the semilocal search for the defect's structures."]}}